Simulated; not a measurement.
{"formula": "LaBi4Fe5O15", "space_group": "P1", "property": "relaxed structure and formation energy", "method": {"name": "r²SCAN+U (U = 2.5 eV on Fe)", "program": "dft", "known_error": "On oxides and halides with a U in our tests, it missed measured formation enthalpies by 0.03 eV per atom and volumes by 1% on average. Its competing phases and elements may have used any of our builds. Put on one zero, their energies agreed within 0.13 meV per atom in nine of ten, but about one magnetic run in fifty ended in another state."}, "notes": ["A learned potential took the relaxation's first steps, and DFT finished it. No distortion of lower symmetry was looked for, except any that an order of spins or orbitals brings, so the crystal may be unstable against one.", "The values with spin–orbit coupling rest on a further run, with no atom moved and the spins started along c. All the others leave it out. In our tests on four compounds of Pb, formation energies lay 0.12 eV per atom below measured enthalpies on average without the coupling, and 0.03 below with it.", "The hull is built from a list of measured and predicted phases of these elements, in the same method. Most of those were relaxed by a learned potential and then loosely by DFT, which in a few left the potential's cell as it was.", "The energies of the metals with a U, and of O₂, F₂ and Cl₂, each have a shift that is fitted to measured formation enthalpies.", "A label such as La1 counts that element's sites, in the structure's order.", "In our tests on oxides, the gap in r²SCAN with a U missed measured ones by 0.5 eV on average, and was about as often too wide as too narrow.", "r²SCAN+U can choose the wrong magnetic order, or give one to a crystal that really has none."], "caution": "Some of these results are doubtful; see the notes after them.", "structure": {"cell": {"a": 5.581, "b": 5.618, "c": 23.054, "alpha": 83.11, "beta": 89.95, "gamma": 60.25}, "sites": [["La", "1a", -0.005, 0.0124, 0], ["La", "1a", 0.3921, 0.2178, 0.1974], ["Bi", "1a", 0.1249, 0.759, 0.3022], ["Bi", "1a", 0.2207, 0.555, 0.6015], ["Bi", "1a", 0.3164, 0.3595, 0.9023], ["Bi", "1a", 0.5235, 0.9552, 0.5014], ["Bi", "1a", 0.6234, 0.7539, 0.8025], ["Bi", "1a", 0.7186, 0.5631, 0.103], ["Bi", "1a", 0.822, 0.3551, 0.401], ["Bi", "1a", 0.9228, 0.1555, 0.7014], ["Fe", "1a", 0.0378, 0.9291, 0.1471], ["Fe", "1a", 0.1339, 0.7336, 0.4463], ["Fe", "1a", 0.2323, 0.5342, 0.7465], ["Fe", "1a", 0.3264, 0.348, 0.0456], ["Fe", "1a", 0.4329, 0.1308, 0.3456], ["Fe", "1a", 0.5328, 0.9335, 0.6465], ["Fe", "1a", 0.635, 0.7318, 0.9475], ["Fe", "1a", 0.7267, 0.5525, 0.2464], ["Fe", "1a", 0.8323, 0.3336, 0.5462], ["Fe", "1a", 0.9318, 0.133, 0.846], ["O", "1a", 0.0149, 0.5396, 0.9809], ["O", "1a", 0.0325, 0.3952, 0.3081], ["O", "1a", 0.0698, 0.4011, 0.8091], ["O", "1a", 0.1006, 0.6617, 0.0929], ["O", "1a", 0.1235, 0.1652, 0.0819], ["O", "1a", 0.1273, 0.8818, 0.7893], ["O", "1a", 0.2099, 0.1753, 0.5816], ["O", "1a", 0.2252, 0.005, 0.9096], ["O", "1a", 0.2711, -0.0004, 0.4087], ["O", "1a", 0.2895, 0.2821, 0.6895], ["O", "1a", 0.3118, 0.7756, 0.6814], ["O", "1a", 0.3273, 0.482, 0.3891], ["O", "1a", 0.4195, 0.7478, 0.1797], ["O", "1a", 0.4289, 0.5998, 0.5088], ["O", "1a", 0.4918, 0.8772, 0.2897], ["O", "1a", 0.4863, 0.5787, 0.0076], ["O", "1a", 0.5116, 0.3759, 0.2802], ["O", "1a", 0.5327, 0.0741, 0.99], ["O", "1a", 0.6102, 0.3757, 0.7818], ["O", "1a", 0.6351, 0.1952, 0.1079], ["O", "1a", 0.6704, 0.1995, 0.6088], ["O", "1a", 0.6933, 0.4761, 0.8905], ["O", "1a", 0.7216, 0.9702, 0.8832], ["O", "1a", 0.7266, 0.6815, 0.5895], ["O", "1a", 0.81, 0.9768, 0.3813], ["O", "1a", 0.8263, 0.8005, 0.7094], ["O", "1a", 0.8907, 0.082, 0.4892], ["O", "1a", 0.8968, 0.7751, 0.2086], ["O", "1a", 0.9136, 0.5759, 0.4815], ["O", "1a", 0.929, 0.2787, 0.1891]], "relaxed_in": "r²SCAN+U (U = 2.5 eV on Fe)", "before_relaxation": {"source": "a calculated one from the Materials Project", "space_group": "P1", "cell": {"a": 5.634, "b": 5.705, "c": 23.257, "alpha": 83.4, "beta": 89.95, "gamma": 60.43}, "sites": [["La", "1a", 0, 0, 0], ["La", "1a", 0.3987, 0.2017, 0.1989], ["Bi", "1a", 0.1249, 0.7562, 0.3024], ["Bi", "1a", 0.2221, 0.5548, 0.6017], ["Bi", "1a", 0.318, 0.3588, 0.9019], ["Bi", "1a", 0.5229, 0.9551, 0.5017], ["Bi", "1a", 0.6234, 0.754, 0.802], ["Bi", "1a", 0.7195, 0.56, 0.1027], ["Bi", "1a", 0.8222, 0.3552, 0.4015], ["Bi", "1a", 0.9232, 0.1551, 0.7015], ["Fe", "1a", 0.0352, 0.9299, 0.1472], ["Fe", "1a", 0.1327, 0.735, 0.4463], ["Fe", "1a", 0.2322, 0.5354, 0.7461], ["Fe", "1a", 0.3259, 0.348, 0.0456], ["Fe", "1a", 0.4333, 0.1312, 0.3461], ["Fe", "1a", 0.5326, 0.9351, 0.6462], ["Fe", "1a", 0.634, 0.7337, 0.947], ["Fe", "1a", 0.7265, 0.548, 0.2467], ["Fe", "1a", 0.8323, 0.3351, 0.5462], ["Fe", "1a", 0.932, 0.135, 0.8456], ["O", "1a", 0.0173, 0.5517, 0.9793], ["O", "1a", 0.0298, 0.3949, 0.3093], ["O", "1a", 0.0734, 0.4012, 0.8097], ["O", "1a", 0.0914, 0.6664, 0.0922], ["O", "1a", 0.1173, 0.1668, 0.0801], ["O", "1a", 0.1356, 0.88, 0.7893], ["O", "1a", 0.2152, 0.1716, 0.5799], ["O", "1a", 0.2221, 0.0033, 0.9103], ["O", "1a", 0.2739, 0.0006, 0.4104], ["O", "1a", 0.2844, 0.2803, 0.6896], ["O", "1a", 0.3128, 0.7716, 0.6798], ["O", "1a", 0.3352, 0.4796, 0.3896], ["O", "1a", 0.418, 0.7522, 0.1795], ["O", "1a", 0.4247, 0.6006, 0.5101], ["O", "1a", 0.4872, 0.873, 0.2911], ["O", "1a", 0.49, 0.5831, 0.0092], ["O", "1a", 0.5123, 0.3692, 0.2792], ["O", "1a", 0.5354, 0.0781, 0.9894], ["O", "1a", 0.615, 0.3723, 0.7798], ["O", "1a", 0.6281, 0.1968, 0.1093], ["O", "1a", 0.6745, 0.2005, 0.61], ["O", "1a", 0.6872, 0.4757, 0.8902], ["O", "1a", 0.7179, 0.9699, 0.8808], ["O", "1a", 0.7352, 0.6802, 0.5896], ["O", "1a", 0.8156, 0.9721, 0.3801], ["O", "1a", 0.8238, 0.8009, 0.7102], ["O", "1a", 0.8839, 0.081, 0.4895], ["O", "1a", 0.8905, 0.7825, 0.2099], ["O", "1a", 0.9129, 0.5716, 0.4799], ["O", "1a", 0.9341, 0.278, 0.1895]]}}, "values": {"formation_energy_eV_per_atom": -1.791, "energy_above_hull_meV_per_atom": 9, "band_gap_eV": 2.5, "density_g_per_cm3": 7.98, "volume_Å3_per_atom": 12.43, "magnetic_order": "ferrimagnetic", "kind_of_order_is_decided_in_this_method": true, "net_moment_μB_per_formula_unit": 0.0, "formation_energy_with_spin_orbit_eV_per_atom": -1.715, "band_gap_with_spin_orbit_eV": 2.4, "dimensions_of_bonding": 3, "is_polar": true, "nearest_neighbours_Å": {"Fe–O": 1.94, "Bi–O": 2.26, "La–O": 2.41}, "neighbours": {"La1": "12 O at 2.41 to 3.19 Å [distorted LaO₁₂ cuboctahedron]", "La2": "9 O (6 at 2.42 to 2.66 and 3 at 3.02 to 3.04 Å) [3 more O at 3.17 to 3.18 Å]", "Bi1, Bi2, Bi3, Bi4, Bi5, Bi6, Bi7 and Bi8": "6 O at 2.26 to 2.54 Å", "Fe1, Fe2, Fe3, Fe4, Fe5, Fe6, Fe7, Fe8, Fe9 and Fe10": "6 O at 1.94 to 2.14 Å [FeO₆ octahedron, angles 80 to 102°]", "O1": "2 Fe at 1.95 and 2.04 Å (157° apart), 1 Bi at 2.43 Å and 2 La at 2.69 and 3.00 Å", "O2, O3, O6, O7, O9, O10, O11, O12, O14, O19, O21, O23, O24, O25, O26 and O27": "2 Fe at 1.95 to 2.14 Å and 2 Bi at 2.26 to 2.54 Å", "O4, O13, O16 and O28": "2 Fe at 1.94 to 2.06 Å (154 to 159° apart), 1 Bi at 2.39 to 2.52 Å and 2 La (1 at 2.58 to 2.66 and 1 at 3.02 to 3.06 Å)", "O5, O8, O15, O17, O18, O20 and O30": "2 Fe at 1.94 to 2.13 Å, 1 Bi at 2.28 to 2.45 Å and 1 La at 2.41 to 2.54 Å", "O22": "2 Fe at 1.97 and 2.11 Å, 2 Bi at 2.31 and 2.50 Å and 1 La at 3.17 Å", "O29": "2 Fe at 1.97 and 2.10 Å and 2 Bi at 2.26 and 2.53 Å"}, "shortest_distances_of_other_pairs_Å": {"Bi–Fe": 3.06, "La–Fe": 3.27, "La–Bi": 3.78, "Fe–Fe": 3.87, "Bi–Bi": 3.93}, "lowest_mixture_of_other_formulas": [{"formula": "Bi2O3", "space_group": "P2_1/c", "share_of_atoms": 0.4, "formation_energy_eV_per_atom": -1.373, "structure_is_from": "the Materials Project"}, {"formula": "Fe2O3", "space_group": "R-3c", "share_of_atoms": 0.4, "formation_energy_eV_per_atom": -1.703, "structure_is_from": "the Materials Project"}, {"formula": "LaFeO3", "space_group": "Pnma", "share_of_atoms": 0.2, "formation_energy_eV_per_atom": -2.848, "structure_is_from": "the Materials Project"}], "energy_above_that_mixture_meV_per_atom": 9}, "measured": ["Measured on Bi0.8La0.2FeO3 (alloy): density 8.06 g/cm³ (ceramic, X-ray density, nominal composition, minor impurity phases present, X-ray diffraction)."], "notes_on_the_results": {"notes": ["Through its 12 O, La1 shares faces with 3 Bi and 8 Fe, and corners with 8 La and 5 Bi. Through its 9 O, La2 shares faces with 2 Fe, edges with 3 Bi and 6 Fe, and corners with 6 La and 3 Bi. Through its 6 O, each Bi shares faces with 0 to 2 La and 1 Fe, edges with 0 to 2 La and 3 Fe, and corners with 0 to 3 La, 0 to 6 Bi (Bi–O–Bi 110 to 113°) and 3 Fe. Through its 6 O, each Fe shares faces with 0 to 3 La and 0 to 1 Bi, edges with 0 to 2 La and 0 to 3 Bi, and corners with 0 to 3 Bi and 6 Fe (Fe–O–Fe 152 to 159°).", "The formation energy is relative to double hcp La, rhombohedral Bi, Fe's fitted energy and O₂'s fitted energy.", "No other structure of this formula was found to lie lower.", "Its opposed Fe moments are equal, as in an antiferromagnet, and it counts as ferrimagnetic only because no symmetry relates their sites.", "Occupations of the d shells' natural orbitals, out of 1 for each spin, with U = 2.5 eV on Fe: Fe1, majority 1.00 × 3, 0.99 × 2 and minority 0.27 × 2, 0.11, 0.10 × 2; Fe2, majority 1.00 × 3, 0.99 × 2 and minority 0.26 × 2, 0.10 × 3; Fe3, majority 1.00 × 3, 0.99 × 2 and minority 0.26 × 2, 0.10 × 3; Fe4, majority 1.00 × 3, 0.99 × 2 and minority 0.28, 0.27, 0.10, 0.09 × 2. Other sites are left out.", "Whether the band gap is direct is left open, since the calculated cell is nearly 5 copies of a smaller one, whose bands it folds together."]}, "run_times": {"relaxation_and_ground_state": ["The learned potential PET-OMat, first guess at the structure, which DFT may not use (50 atoms): 12 s on 4 vCPUs (Intel Xeon).", "r²SCAN+U single point, 8 runs (spin-polarised): from 5 s (50 atoms, 16 k-points) to 8 s (50 atoms, 70 k-points) on one H100 GPU, summing to 48 s.", "r²SCAN+U single point, 61 runs (light settings): from 42 s to 6.6 min (both of those: 50 atoms, 16 k-points, spin-polarised) on 4 vCPUs, summing to 94 min.", "r²SCAN+U single point, 10 runs (16 k-points, spin-polarised, light settings): from 13 s (50 atoms) to 1.7 min (100 atoms) on 16 vCPUs, summing to 7.7 min.", "r²SCAN+U relaxation, 2 runs (50 atoms, 16 k-points, spin-polarised): 84 s (10 steps) and 1.7 min (7 steps) on 16 vCPUs (AMD EPYC).", "r²SCAN+U single point with band energies, 4 runs (50 atoms, spin-polarised): from 39 s (16 k-points, bands at 20 k-points) to 4.4 min (70 k-points, bands at 60 k-points) on 16 vCPUs, summing to 10 min.", "r²SCAN+U+SOC single point with band energies (50 atoms, 16 k-points, bands at 20 k-points): 2.6 min on 16 vCPUs (AMD EPYC).", "Together these used 13 vCPU-hours and 48 s of an H100."]}}